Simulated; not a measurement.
{"material": "amorphous SiO₂/largely crystalline HfO₂ with an oxide layer of 75% Ba and 25% Ga", "family": "dipole layers between amorphous silica and largely crystalline hafnia", "design": {"dopant": "Ba", "codopant": "Ga", "share": 25}, "added_cations_1e14_per_cm2": {"Ba": 5.44, "Ga": 1.81}, "method": "Learned potentials made this structure. NEP89 quenched the two films, and PET-MAD relaxed them, and then, with every mass set to 25 u, melted the middle of the stack at 5000 K, held it at 3200 K for 4.5 ps, cooled it to 1400 K in 9 ps and then to 100 K, and relaxed it. r²SCAN at 500 eV (PAW, Γ point, dipole correction) then relaxed it for up to 12 steps, towards 0.12 eV/Å. Atoms tagged 0 stayed where the potentials put them, and those tagged 2 moved as one body. The undoped stacks' and crystalline oxides' values were calculated beforehand in the DFT code, with the same PAW files. A threshold shift is the vacuum step of a blank, which is the same stack with a layer of HfO₂, less this stack's.", "check_against_measurements": "This method missed its check: for six elements, differences between mean shifts were 0.32 V off, where 0.25 was allowed and predicting no change gives 0.44. That supports a large change's direction, and not its size. The other quantities are unchecked. No measured shift was compared for Ba. No measured shift was compared for Ga.", "limits": "There is no silicon channel, gate metal or fixed charge, and the layer was put at the interface by hand. The potentials have no explicit long-range electrostatics. PET-MAD's energies favour large dipoles more than r²SCAN's do, so it probably exaggerates differences between layers. The slab's free faces can set its gap. The melt's height is fixed by an assumed volume for each oxide, which the added thickness mostly repeats.", "note": "This is one small glass. Its step scatters from glass to glass by 0.6 to 1.2 V, depending on the layer, so only the mean of many is a prediction. A state's shares are as the DFT code divides it among the atoms, and another division would give other shares.", "zero_of_the_shifts": "The blank only adds HfO₂ to HfO₂, which should shift nothing, yet its vacuum step lies 0.26 ± 0.05 V from that of the stack with no layer, for an unknown cause. So the zero of these shifts is unsure by about that much, and those from the blank were mostly more negative than the measured ones.", "threshold_shift_of_all_cells_V": {"mean": -0.986, "standard_error": 0.088, "cells": 128, "mean_from_the_stack_with_no_layer": -0.721}, "r2SCAN": {"vacuum_step_hafnia_less_silica_eV": -1.643, "slab_gap_eV": 3.837, "highest_filled_state_shares": {"O": 0.95, "Si": 0.0, "Hf": 0.01, "Ba": 0.02, "Ga": 0.02}, "lowest_empty_state_shares": {"O": 0.39, "Si": 0.0, "Hf": 0.61, "Ba": 0.0, "Ga": 0.0}, "threshold_shift_V": 0.367, "largest_force_left_eV_per_angstrom": 0.072, "dopants": {"Ba": {"effective_coordination_number": 5.77, "oxygen_bond_angstrom": 2.699, "share_of_its_oxygens_on_Si": 0.36, "share_of_its_oxygens_on_Hf": 0.68}, "Ga": {"effective_coordination_number": 3.8, "oxygen_bond_angstrom": 1.84, "share_of_its_oxygens_on_Si": 0.5, "share_of_its_oxygens_on_Hf": 0.38}}, "Si_O_Si_bridges": 45, "oxygens_on_one_Si": 7, "O_O_bonds": 0}, "structure_from_the_learned_potentials": {"cell_angstrom": [10.5, 10.5, 29.0], "elements": "O O O O O O Si O Si Si Si O O O O O Si Si Si O O O O O O Si Si Si O O O Si O O O O Si O O O O Si O O O O Si Si O O Si Si O O Si O O O O O Si Si Si Si O O O Si O O O Si O O Hf O O Hf Hf Hf O O O Hf O O O O Hf O O O Hf O O Hf O O O O Hf O Hf O O Hf O O O O O O Hf Hf Hf O Hf Hf O O O Hf Hf O Hf O O O Hf O Hf O O O O O O O O Hf Hf O O Hf Ba O Ba O O O Ga Ba Ga O O Ba O O O Ba Ba", "tags": "01000110010010111010110110011101111010000110111101110000110000011010101022221112112112212212212122211122122221112211111112221112121121212122221111111111111111111", "positions_angstrom": [[2.609, 7.785, 8.043], [6.365, 5.63, 11.72], [5.663, 5.964, 8.26], [4.306, 8.141, 6.095], [8.296, 1.01, 5.931], [7.132, 0.188, 11.94], [2.005, 2.888, 14.072], [8.242, 5.737, 7.255], [5.286, 4.387, 8.194], [8.897, 3.927, 11.102], [10.488, 8.053, 6.209], [6.395, 3.799, 7.184], [3.276, 3.494, 14.907], [2.153, 3.563, 5.475], [5.171, 3.767, 9.648], [1.276, 9.819, 9.147], [2.659, 4.512, 11.512], [8.825, 5.439, 5.768], [1.28, 8.224, 8.879], [3.838, 4.085, 7.532], [5.222, 0.846, 10.225], [2.272, 5.988, 12.1], [0.274, 1.742, 5.765], [7.41, 3.762, 10.522], [7.924, 7.969, 11.787], [6.728, 1.001, 6.262], [0.624, 3.317, 6.009], [4.448, 9.019, 12.563], [7.715, 6.751, 9.592], [9.767, 0.343, 10.595], [6.477, 1.127, 7.89], [5.919, 0.093, 8.98], [4.26, 4.476, 11.77], [7.126, 9.649, 9.61], [5.837, 2.61, 12.098], [6.797, 8.0, 7.279], [0.859, 3.466, 9.179], [1.538, 8.068, 5.691], [9.853, 0.628, 7.959], [2.889, 5.972, 6.02], [6.051, 10.086, 5.838], [1.731, 7.528, 11.898], [1.136, 1.889, 9.419], [4.785, 4.361, 5.115], [4.623, 0.184, 12.712], [2.044, 4.268, 10.007], [5.626, 1.066, 11.779], [0.233, 0.544, 9.317], [9.567, 6.902, 5.471], [9.96, 3.846, 9.901], [7.015, 9.173, 11.147], [7.713, 6.414, 11.176], [9.976, 4.324, 5.439], [4.895, 9.647, 8.159], [7.15, 6.618, 8.072], [6.222, 2.207, 5.278], [0.757, 7.924, 13.089], [1.18, 7.545, 10.347], [7.487, 4.775, 5.006], [0.604, 3.731, 7.563], [3.409, 4.463, 5.998], [5.507, 8.925, 6.841], [6.265, 3.812, 5.564], [5.817, 4.045, 11.125], [3.002, 8.584, 12.012], [0.049, 7.833, 7.861], [1.898, 1.248, 14.18], [2.859, 7.511, 6.459], [8.958, 5.489, 11.7], [9.984, 9.557, 5.86], [5.512, 8.654, 11.387], [9.77, 0.587, 6.352], [8.858, 3.645, 21.98], [1.865, 8.896, 21.987], [7.109, 10.309, 22.466], [3.609, 1.25, 23.994], [6.944, 2.501, 19.627], [3.554, 1.022, 18.482], [1.98, 3.514, 19.828], [5.36, 2.396, 23.568], [3.864, 7.715, 19.632], [7.148, 10.03, 20.4], [3.614, 8.941, 23.945], [0.096, 0.591, 18.075], [6.758, 7.895, 18.99], [1.862, 6.174, 22.178], [7.111, 6.5, 23.99], [0.127, 9.722, 20.149], [7.11, 5.059, 22.464], [1.861, 3.646, 21.983], [3.847, 7.007, 16.662], [5.364, 3.643, 21.981], [3.61, 10.308, 22.469], [9.144, 6.995, 19.148], [8.86, 8.894, 21.984], [7.298, 6.018, 18.438], [0.112, 6.5, 23.992], [5.359, 0.922, 22.18], [7.111, 1.251, 23.99], [9.122, 2.827, 12.276], [0.104, 5.821, 18.247], [3.86, 0.928, 16.381], [8.86, 2.397, 23.565], [3.612, 3.691, 23.939], [7.241, 6.394, 16.484], [1.863, 7.645, 23.57], [1.861, 0.923, 22.179], [0.11, 1.251, 23.992], [3.612, 6.498, 23.99], [4.705, 2.728, 17.939], [10.306, 6.216, 16.406], [3.521, 4.891, 20.291], [0.111, 10.31, 22.468], [3.611, 5.059, 22.464], [8.713, 8.882, 19.734], [8.911, 9.859, 18.055], [5.289, 3.64, 19.759], [3.454, 6.174, 18.387], [7.134, 4.943, 20.335], [9.619, 1.825, 16.651], [0.382, 10.146, 16.081], [5.361, 7.646, 23.566], [1.861, 2.396, 23.568], [0.11, 8.942, 23.943], [5.379, 9.078, 19.888], [3.576, 10.173, 20.34], [9.663, 1.796, 19.4], [8.86, 0.92, 22.177], [2.014, 8.838, 19.828], [5.359, 8.894, 21.981], [10.496, 1.224, 14.955], [1.498, 7.195, 18.84], [5.361, 6.171, 22.175], [1.678, 1.982, 18.51], [7.108, 8.942, 23.94], [0.136, 4.543, 20.226], [7.111, 3.693, 23.942], [9.277, 0.324, 13.703], [0.108, 3.693, 23.939], [0.11, 5.061, 22.465], [8.861, 7.646, 23.569], [8.862, 6.173, 22.178], [2.032, 9.992, 18.197], [8.736, 3.408, 19.914], [8.726, 4.287, 15.474], [0.537, 3.246, 14.699], [4.847, 5.487, 14.304], [4.794, 8.332, 13.969], [2.046, 3.391, 12.521], [6.163, 3.231, 15.506], [4.539, 2.603, 16.008], [2.653, 9.384, 15.439], [8.998, 1.02, 12.059], [3.683, 2.338, 20.126], [1.942, 4.749, 18.186], [5.875, 8.478, 16.36], [5.352, 5.297, 18.456], [5.2, 10.204, 18.288], [8.797, 4.525, 18.178], [9.589, 8.106, 14.768], [7.144, 1.352, 17.451]]}, "structure_after_r2SCAN": {"cell_angstrom": [10.5, 10.5, 29.0], "elements": "O O O O O O Si O Si Si Si O O O O O Si Si Si O O O O O O Si Si Si O O O Si O O O O Si O O O O Si O O O O Si Si O O Si Si O O Si O O O O O Si Si Si Si O O O Si O O O Si O O Hf O O Hf Hf Hf O O O Hf O O O O Hf O O O Hf O O Hf O O O O Hf O Hf O O Hf O O O O O O Hf Hf Hf O Hf Hf O O O Hf Hf O Hf O O O Hf O Hf O O O O O O O O Hf Hf O O Hf Ba O Ba O O O Ga Ba Ga O O Ba O O O Ba Ba", "tags": "01000110010010111010110110011101111010000110111101110000110000011010101022221112112112212212212122211122122221112211111112221112121121212122221111111111111111111", "positions_angstrom": [[2.609, 7.785, 8.043], [6.336, 5.641, 11.703], [5.663, 5.964, 8.26], [4.306, 8.141, 6.095], [8.296, 1.01, 5.931], [7.068, 0.19, 11.872], [1.859, 2.998, 13.856], [8.242, 5.737, 7.255], [5.286, 4.387, 8.194], [8.905, 3.961, 11.089], [10.488, 8.053, 6.209], [6.395, 3.799, 7.184], [3.147, 3.584, 14.666], [2.153, 3.563, 5.475], [5.2, 3.736, 9.627], [1.316, 9.854, 9.093], [2.659, 4.613, 11.392], [8.825, 5.439, 5.768], [1.275, 8.255, 8.855], [3.838, 4.085, 7.532], [5.208, 0.885, 10.168], [2.374, 6.116, 11.974], [0.274, 1.742, 5.765], [7.424, 3.81, 10.497], [7.843, 7.983, 11.781], [6.728, 1.001, 6.262], [0.624, 3.317, 6.009], [4.37, 9.074, 12.373], [7.723, 6.76, 9.588], [9.792, 0.328, 10.559], [6.477, 1.127, 7.89], [5.917, 0.096, 8.961], [4.24, 4.462, 11.708], [7.151, 9.668, 9.561], [5.857, 2.627, 12.064], [6.797, 8.0, 7.279], [0.874, 3.504, 9.167], [1.538, 8.068, 5.691], [9.853, 0.628, 7.959], [2.889, 5.972, 6.02], [6.051, 10.086, 5.838], [1.7, 7.603, 11.819], [1.137, 1.928, 9.427], [4.785, 4.361, 5.115], [4.569, 0.219, 12.616], [2.074, 4.373, 9.876], [5.594, 1.1, 11.718], [0.263, 0.566, 9.293], [9.567, 6.902, 5.471], [9.993, 3.91, 9.917], [6.968, 9.178, 11.08], [7.684, 6.419, 11.166], [9.976, 4.324, 5.439], [4.895, 9.647, 8.159], [7.15, 6.618, 8.072], [6.222, 2.207, 5.278], [0.777, 7.96, 13.059], [1.076, 7.583, 10.308], [7.487, 4.775, 5.006], [0.604, 3.731, 7.563], [3.409, 4.463, 5.998], [5.507, 8.925, 6.841], [6.265, 3.812, 5.564], [5.813, 4.056, 11.105], [2.903, 8.74, 11.828], [0.049, 7.833, 7.861], [1.729, 1.359, 13.872], [2.859, 7.511, 6.459], [8.927, 5.512, 11.736], [9.984, 9.557, 5.86], [5.443, 8.689, 11.215], [9.77, 0.587, 6.352], [8.632, 3.786, 21.597], [1.639, 9.037, 21.604], [6.882, 10.45, 22.082], [3.382, 1.391, 23.611], [6.718, 2.651, 19.324], [3.349, 1.136, 18.127], [1.771, 3.647, 19.452], [5.134, 2.538, 23.185], [3.637, 7.839, 19.297], [6.931, 10.148, 20.017], [3.388, 9.082, 23.562], [-0.099, 0.698, 17.765], [6.532, 8.016, 18.599], [1.636, 6.315, 21.794], [6.885, 6.641, 23.606], [-0.098, 9.857, 19.749], [6.884, 5.2, 22.08], [1.635, 3.787, 21.599], [3.685, 7.215, 16.359], [5.137, 3.784, 21.598], [3.384, 10.45, 22.085], [8.918, 7.119, 18.746], [8.634, 9.035, 21.6], [7.078, 6.145, 18.024], [-0.114, 6.641, 23.608], [5.133, 1.063, 21.796], [6.885, 1.392, 23.606], [9.096, 2.823, 12.238], [-0.104, 5.927, 17.897], [3.694, 0.989, 16.042], [8.633, 2.538, 23.182], [3.386, 3.832, 23.556], [7.03, 6.551, 16.074], [1.636, 7.786, 23.186], [1.635, 1.064, 21.796], [-0.116, 1.392, 23.609], [3.386, 6.639, 23.607], [4.522, 2.832, 17.588], [10.121, 6.289, 16.056], [3.306, 5.036, 19.919], [-0.116, 10.452, 22.084], [3.385, 5.2, 22.08], [8.487, 8.994, 19.35], [8.689, 9.941, 17.66], [5.069, 3.782, 19.381], [3.239, 6.32, 18.031], [6.91, 5.107, 19.946], [9.434, 1.948, 16.352], [0.243, 10.279, 15.819], [5.135, 7.787, 23.182], [1.634, 2.538, 23.184], [-0.116, 9.083, 23.56], [5.165, 9.194, 19.519], [3.366, 10.307, 19.97], [9.395, 1.925, 19.033], [8.634, 1.062, 21.794], [1.811, 8.953, 19.456], [5.133, 9.035, 21.597], [10.349, 1.335, 14.695], [1.277, 7.324, 18.454], [5.135, 6.312, 21.792], [1.455, 2.088, 18.176], [6.882, 9.083, 23.556], [-0.085, 4.678, 19.844], [6.884, 3.834, 23.558], [9.128, 0.297, 13.557], [-0.118, 3.834, 23.555], [-0.116, 5.202, 22.081], [8.635, 7.787, 23.185], [8.635, 6.314, 21.794], [1.853, 10.101, 17.851], [8.51, 3.559, 19.542], [8.565, 4.378, 15.066], [0.424, 3.363, 14.525], [4.722, 5.633, 14.235], [4.698, 8.336, 13.745], [1.885, 3.548, 12.328], [6.061, 3.245, 15.23], [4.411, 2.646, 15.672], [2.466, 9.425, 15.074], [8.91, 1.028, 11.93], [3.465, 2.48, 19.757], [1.746, 4.87, 17.816], [5.779, 8.749, 16.028], [5.133, 5.418, 18.05], [5.015, 10.35, 17.954], [8.564, 4.646, 17.789], [9.4, 8.217, 14.592], [6.994, 1.495, 17.175]]}, "run_times": ["melt and quench of 2 cells with the learned potential PET-MAD, 64 runs (161 atoms): 2,061 to 5,702 s each on 4 vCPUs (AMD EPYC, Intel Xeon).", "r²SCAN relaxation, 128 runs (161 atoms): 118 to 1,322 s each on 16 vCPUs (AMD EPYC, Intel Xeon).", "HSE06 single point, 4 runs (161 atoms): 533 to 965 s each on 16 vCPUs (AMD EPYC, Intel Xeon)."]}